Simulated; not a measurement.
{"series": "desorption of a radical, as the reaction changes (crystal: GaSb; face: (110); cover of the other sites: none; other atom's group: CH₃; at a surface Sb atom)", "what_changes": "the reaction", "about": "These values are gathered from the members' own records, and the series may have further members that aren't given here. A pair of members is compared in the methods that have both. The methods disagree on it if two put it in opposite orders, each by more than any stated margin, and it's otherwise too close to tell if one is within that margin. Signs are counted likewise. A percentage is null where the mean size is within the margin. Agreement between methods doesn't show that they're right.", "quantities": [{"quantity": "the desorption energy, in eV", "methods_and_checks": ["Plane-wave PAW DFT on slabs in the DFT code, with no zero-point terms. A learned potential proposed the structures, r²SCAN+rVV10 converged them, and any other method is a single point on those. Too few measurements were found to check this sort of step. Against the measured barrier to methyl's desorption from GaAs(001), whose face and coverage needn't be ours, r²SCAN+rVV10 was 0.37 eV too low (19% of its size). On the same structures the error was 0.26 eV (13%) in HSE06-D3(BJ), 0.36 eV (18%) in rev-vdW-DF2, 0.74 eV (38%) in RPBE. RPBE has no dispersion term, so can put a state that dispersion binds, as it does a large adsorbed molecule, far too high. The methods' agreement is therefore also counted without it."], "members": [{"member": "Al(CH₃)₂* → AlCH₃* + CH₃(g)", "note": "Its own record lists a doubt.", "r²SCAN+rVV10": 2.67, "HSE06-D3(BJ)": 2.92, "rev-vdW-DF2": 2.68, "RPBE": 2.08}, {"member": "Ga(CH₃)₂* → GaCH₃* + CH₃(g)", "note": "Its own record lists a doubt.", "r²SCAN+rVV10": 2.43, "HSE06-D3(BJ)": 2.71, "rev-vdW-DF2": 2.41, "RPBE": 1.87}, {"member": "In(CH₃)₂* → InCH₃* + CH₃(g)", "note": "The program warned of one of its states in HSE06-D3(BJ).", "r²SCAN+rVV10": 2.0, "HSE06-D3(BJ)": 2.4, "rev-vdW-DF2": 1.94, "RPBE": 1.4}], "agreement": {"margin": 0.03, "all methods but RPBE": {"on_each_member's_sign": {"agree": 3, "disagree": 0}, "on_each_pair's_order": {"agree": 3, "disagree": 0}}, "all methods": {"on_each_member's_sign": {"agree": 3, "disagree": 0}, "on_each_pair's_order": {"agree": 3, "disagree": 0}}, "HSE06-D3(BJ) against r²SCAN+rVV10": {"on_each_member's_sign": {"agree": 3, "disagree": 0}, "on_each_pair's_order": {"agree": 3, "disagree": 0}, "mean_difference": 0.31, "mean_absolute_difference_as_percent_of_the_mean_size": 13.1, "mean_absolute_difference_in_changes_between_members_as_percent_of_their_mean_size": 22.4}, "rev-vdW-DF2 against r²SCAN+rVV10": {"on_each_member's_sign": {"agree": 3, "disagree": 0}, "on_each_pair's_order": {"agree": 3, "disagree": 0}, "mean_difference": -0.0233, "mean_absolute_difference_as_percent_of_the_mean_size": 1.3, "mean_absolute_difference_in_changes_between_members_as_percent_of_their_mean_size": 10.4}, "RPBE against r²SCAN+rVV10": {"on_each_member's_sign": {"agree": 3, "disagree": 0}, "on_each_pair's_order": {"agree": 3, "disagree": 0}, "mean_difference": -0.583, "mean_absolute_difference_as_percent_of_the_mean_size": 24.6, "mean_absolute_difference_in_changes_between_members_as_percent_of_their_mean_size": 6.0}}}]}